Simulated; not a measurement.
{"material": "amorphous SiO₂/largely crystalline HfO₂ with an oxide layer of 50% Ta and 50% Zr, at 10.9×10¹⁴ cations/cm²", "family": "thinner and thicker dipole layers between amorphous silica and largely crystalline hafnia", "design": {"dopant": "Ta", "codopant": "Zr", "share": 50, "cations": 12}, "added_cations_1e14_per_cm2": {"Ta": 5.44, "Zr": 5.44}, "method": "Learned potentials made this structure. NEP89 quenched the two films, and PET-MAD relaxed them, and then, with every mass set to 25 u, melted the middle of the stack at 5000 K, held it at 3200 K for 4.5 ps, cooled it to 1400 K in 9 ps and then to 100 K, and relaxed it. r²SCAN at 500 eV (PAW, Γ point, dipole correction) then relaxed it for up to 12 steps, towards 0.12 eV/Å. Atoms tagged 0 stayed where the potentials put them, and those tagged 2 moved as one body. The undoped stacks' and crystalline oxides' values were calculated beforehand in the DFT code, with the same PAW files. A threshold shift is the vacuum step of a blank, which is the same stack with a layer of HfO₂, less this stack's. The blank's layer has as many cations as this one. What HSE06 adds to the blank is taken from a blank with eight. No cell was tested for whether bonds still join the silica to the hafnia.", "check_against_measurements": "At this dose the method failed its check. With La, Al and Y, mean shifts from the blank were 0.37 V off, where predicting no shift gives 0.29, though the three came out in the measured order. From the stack with no layer, which wasn't the check's zero, they were 0.20 V off. The measured values were interpolated or scaled from other doses, and the other elements and quantities are unchecked at this one. Measured with Ta alone, in other stacks: about +0.1 V from a cap of unknown dose (Sato et al., VLSI Symposium 2008). No measured shift was compared for Zr.", "limits": "There is no silicon channel, gate metal or fixed charge, and the layer was put at the interface by hand. The potentials have no explicit long-range electrostatics. PET-MAD's energies favour large dipoles more than r²SCAN's do, so it probably exaggerates differences between layers. The slab's free faces can set its gap. The melt's height is fixed by an assumed volume for each oxide, which the added thickness mostly repeats.", "note": "This is one small glass. Its step scatters from glass to glass by 0.6 to 1.2 V, depending on the layer, so only the mean of many is a prediction. A state's shares are as the DFT code divides it among the atoms, and another division would give other shares.", "zero_of_the_shifts": "The blank only adds HfO₂ to HfO₂, which should shift nothing, yet its vacuum step lies 0.41 ± 0.05 V from that of the stack with no layer, for an unknown cause. So the zero of these shifts is unsure by about that much, and those from the blank were mostly more negative than the measured ones. This layer's mean shift is negative from the blank and positive from the stack with no layer, so the calculation doesn't show which way it moves a threshold.", "threshold_shift_of_all_cells_V": {"mean": -0.177, "standard_error": 0.065, "cells": 128, "mean_from_the_stack_with_no_layer": 0.232}, "r2SCAN": {"vacuum_step_hafnia_less_silica_eV": -2.056, "slab_gap_eV": 3.91, "highest_filled_state_shares": {"Si": 0.01, "O": 0.95, "Hf": 0.03, "Zr": 0.01, "Ta": 0.01}, "lowest_empty_state_shares": {"Si": 0.0, "O": 0.35, "Hf": 0.15, "Zr": 0.02, "Ta": 0.48}, "threshold_shift_V": 0.294, "largest_force_left_eV_per_angstrom": 0.082, "dopants": {"Ta": {"effective_coordination_number": 5.6, "oxygen_bond_angstrom": 1.973, "share_of_its_oxygens_on_Si": 0.21, "share_of_its_oxygens_on_Hf": 0.62}, "Zr": {"effective_coordination_number": 5.19, "oxygen_bond_angstrom": 2.083, "share_of_its_oxygens_on_Si": 0.24, "share_of_its_oxygens_on_Hf": 0.59}}, "Si_O_Si_bridges": 42, "oxygens_on_one_Si": 12, "O_O_bonds": 0}, "structure_from_the_learned_potentials": {"cell_angstrom": [10.5, 10.5, 31.0], "elements": "Si O O Si O O O O O O O O O O Si O O O O Si O Si O Si O O O Si O O Si O Si Si O O O O O Si O O Si Si Si Si Si O O O O O O Si Si O O O Si Si Si Si O O O O O O Si Si O O O O Hf O O Hf Hf O O Hf O O O O O Hf Hf O O Hf Hf O O Hf O O O O O Hf O O O Hf Hf Hf O O Hf O O O Hf O O O O O O O O Hf O Hf Hf Hf Hf O O O O O O O O Hf Hf Hf Hf O O O O O Zr O O O Ta O O O O O O O Zr O Zr O Zr Ta O O O O O Zr O O O O O Zr Ta Ta O Ta Ta O O", "tags": "100111110011010010000000101011011001100100010100000110010011110011111001221221222221111112221121211121212221121212221122112211212111221212221111111111111111111111111111111111111111111", "positions_angstrom": [[5.1, 4.926, 9.911], [6.033, 1.217, 6.394], [3.886, 8.082, 8.71], [2.888, 3.169, 11.076], [9.934, 5.017, 12.554], [1.604, 6.1, 11.728], [9.903, 0.672, 10.054], [6.108, 3.654, 10.14], [4.447, 2.524, 8.12], [1.002, 2.716, 5.357], [3.674, 2.808, 12.411], [8.052, 2.365, 11.459], [8.086, 0.843, 8.08], [1.533, 7.942, 9.874], [3.244, 1.565, 8.65], [6.092, 9.52, 7.926], [1.369, 3.546, 11.474], [9.304, 9.105, 8.129], [6.905, 5.936, 6.122], [1.547, 9.244, 5.961], [5.449, 5.414, 8.373], [9.769, 4.477, 8.59], [0.288, 3.91, 7.49], [2.596, 6.413, 6.084], [5.951, 2.652, 13.554], [10.462, 9.365, 5.682], [7.959, 9.815, 10.271], [6.982, 0.121, 7.096], [4.489, 6.235, 13.661], [3.599, 4.343, 10.188], [2.14, 1.703, 5.972], [7.917, 5.066, 11.076], [4.664, 7.032, 12.284], [4.805, 9.402, 8.897], [7.857, 9.764, 6.028], [8.72, 3.387, 9.209], [3.371, 7.91, 11.811], [8.753, 5.523, 7.9], [1.642, 5.239, 5.486], [4.565, 1.851, 13.358], [5.622, 3.816, 6.221], [9.032, 7.354, 6.065], [8.516, 5.862, 6.336], [8.425, 5.656, 12.487], [4.952, 2.414, 6.57], [0.456, 9.573, 13.48], [9.152, 8.893, 6.493], [4.192, 6.049, 6.064], [2.104, 0.169, 5.42], [2.278, 7.878, 5.379], [9.487, 4.816, 5.474], [2.813, 1.846, 10.151], [0.79, 8.557, 12.274], [5.515, 5.344, 6.737], [2.284, 7.912, 8.461], [5.263, 9.608, 10.454], [2.138, 6.531, 7.639], [2.01, 1.713, 7.608], [8.916, 10.346, 9.065], [1.825, 7.658, 11.442], [0.563, 4.935, 11.389], [7.694, 3.6, 10.446], [3.814, 0.082, 8.488], [1.738, 9.137, 7.564], [0.045, 5.124, 9.858], [9.857, 0.16, 12.932], [5.223, 6.143, 11.015], [4.616, 0.337, 12.729], [5.645, 9.787, 12.022], [0.465, 4.179, 5.899], [3.65, 2.209, 5.622], [5.701, 8.28, 12.698], [7.413, 10.023, 25.576], [2.165, 3.012, 25.594], [7.434, 8.104, 21.445], [2.165, 10.016, 25.582], [4.608, 6.509, 25.643], [2.177, 8.427, 21.531], [6.037, 3.012, 24.102], [9.852, 3.016, 25.64], [7.412, 3.019, 25.57], [0.792, 10.017, 24.11], [9.854, 6.519, 25.634], [7.801, 6.596, 18.315], [3.164, 0.514, 19.635], [1.422, 7.841, 19.643], [5.526, 2.992, 18.174], [4.909, 3.452, 20.051], [7.677, 4.689, 21.512], [2.164, 6.519, 25.592], [4.608, 3.007, 25.638], [0.794, 3.018, 24.119], [3.187, 6.664, 19.092], [0.83, 3.077, 21.774], [10.177, 4.766, 23.824], [1.896, 1.397, 18.255], [2.201, 8.264, 23.63], [5.83, 1.38, 20.102], [6.441, 9.984, 21.9], [3.193, 3.222, 18.581], [7.449, 8.266, 23.625], [10.041, 7.288, 19.053], [10.176, 8.268, 23.818], [3.931, 8.763, 15.586], [2.204, 4.769, 23.637], [8.707, 8.267, 25.207], [3.457, 1.259, 25.215], [7.268, 1.38, 21.535], [9.116, 7.351, 20.865], [7.451, 4.774, 23.621], [6.963, 1.402, 17.765], [4.608, 10.009, 25.64], [3.937, 5.274, 20.411], [9.854, 10.017, 25.633], [8.704, 1.267, 25.204], [7.448, 1.267, 23.618], [8.834, 0.825, 20.488], [6.175, 3.213, 21.9], [10.176, 1.27, 23.82], [4.921, 1.26, 23.819], [1.578, 5.186, 19.493], [6.559, 6.439, 21.995], [4.926, 4.763, 23.828], [3.456, 8.259, 25.216], [2.705, 5.823, 17.238], [6.537, 8.101, 17.668], [8.704, 4.766, 25.207], [2.143, 4.638, 21.394], [6.038, 10.013, 24.108], [1.026, 9.992, 22.008], [9.139, 8.958, 18.498], [8.652, 0.849, 16.892], [2.201, 1.272, 23.63], [4.924, 8.26, 23.825], [3.825, 8.12, 20.37], [7.414, 6.518, 25.586], [0.363, 2.934, 18.478], [0.795, 6.517, 24.116], [6.043, 6.513, 24.113], [3.46, 4.76, 25.22], [2.314, 1.118, 21.474], [6.073, 10.116, 18.053], [1.48, 6.503, 21.996], [0.83, 1.22, 20.036], [6.038, 2.071, 16.087], [7.079, 10.406, 12.484], [6.454, 3.934, 14.997], [8.248, 2.701, 18.921], [6.662, 4.667, 19.769], [8.677, 2.884, 21.845], [0.42, 6.745, 15.529], [3.395, 2.898, 21.366], [9.253, 4.579, 20.218], [10.281, 8.822, 14.768], [6.38, 8.404, 19.811], [4.633, 4.375, 15.763], [7.415, 5.175, 13.702], [3.682, 0.902, 17.2], [9.645, 9.683, 16.723], [6.121, 6.852, 15.783], [3.976, 6.741, 15.62], [0.683, 4.912, 15.89], [7.551, 7.492, 14.508], [8.208, 4.714, 18.352], [10.001, 5.403, 17.995], [1.75, 10.373, 13.947], [7.712, 4.148, 16.655], [0.396, 7.734, 17.1], [7.796, 8.8, 16.071], [4.92, 9.929, 20.177], [2.119, 2.891, 16.55], [4.652, 7.324, 17.835], [3.81, 1.669, 14.808], [3.645, 10.094, 21.862], [9.103, 6.492, 15.117], [2.903, 10.394, 15.541], [1.354, 4.384, 17.602], [8.63, 0.573, 11.589], [1.19, 0.043, 16.898], [9.804, 2.478, 20.24], [4.18, 2.727, 16.757], [8.343, 7.25, 12.621], [2.069, 7.025, 14.724]]}, "structure_after_r2SCAN": {"cell_angstrom": [10.5, 10.5, 31.0], "elements": "Si O O Si O O O O O O O O O O Si O O O O Si O Si O Si O O O Si O O Si O Si Si O O O O O Si O O Si Si Si Si Si O O O O O O Si Si O O O Si Si Si Si O O O O O O Si Si O O O O Hf O O Hf Hf O O Hf O O O O O Hf Hf O O Hf Hf O O Hf O O O O O Hf O O O Hf Hf Hf O O Hf O O O Hf O O O O O O O O Hf O Hf Hf Hf Hf O O O O O O O O Hf Hf Hf Hf O O O O O Zr O O O Ta O O O O O O O Zr O Zr O Zr Ta O O O O O Zr O O O O O Zr Ta Ta O Ta Ta O O", "tags": "100111110011010010000000101011011001100100010100000110010011110011111001221221222221111112221121211121212221121212221122112211212111221212221111111111111111111111111111111111111111111", "positions_angstrom": [[5.125, 4.906, 9.897], [6.033, 1.217, 6.394], [3.886, 8.082, 8.71], [2.922, 3.16, 11.068], [9.948, 4.948, 12.504], [1.608, 6.09, 11.748], [9.93, 0.677, 10.034], [6.122, 3.621, 10.126], [4.447, 2.524, 8.12], [1.002, 2.716, 5.357], [3.733, 2.805, 12.393], [8.094, 2.377, 11.457], [8.086, 0.843, 8.08], [1.545, 7.917, 9.876], [3.244, 1.565, 8.65], [6.092, 9.52, 7.926], [1.409, 3.53, 11.476], [9.304, 9.105, 8.129], [6.905, 5.936, 6.122], [1.547, 9.244, 5.961], [5.449, 5.414, 8.373], [9.769, 4.477, 8.59], [0.288, 3.91, 7.49], [2.596, 6.413, 6.084], [6.049, 2.658, 13.469], [10.462, 9.365, 5.682], [7.991, 9.83, 10.284], [6.982, 0.121, 7.096], [4.614, 6.191, 13.614], [3.619, 4.342, 10.184], [2.14, 1.703, 5.972], [7.938, 5.072, 10.997], [4.737, 7.012, 12.245], [4.805, 9.402, 8.897], [7.857, 9.764, 6.028], [8.734, 3.363, 9.183], [3.422, 7.864, 11.798], [8.753, 5.523, 7.9], [1.642, 5.239, 5.486], [4.662, 1.853, 13.298], [5.622, 3.816, 6.221], [9.032, 7.354, 6.065], [8.516, 5.862, 6.336], [8.476, 5.645, 12.396], [4.952, 2.414, 6.57], [0.567, 9.604, 13.443], [9.152, 8.893, 6.493], [4.192, 6.049, 6.064], [2.104, 0.169, 5.42], [2.278, 7.878, 5.379], [9.487, 4.816, 5.474], [2.832, 1.834, 10.157], [0.865, 8.573, 12.25], [5.515, 5.344, 6.737], [2.284, 7.912, 8.461], [5.297, 9.606, 10.44], [2.138, 6.531, 7.639], [2.01, 1.713, 7.608], [8.924, 10.35, 9.06], [1.873, 7.635, 11.432], [0.599, 4.91, 11.364], [7.712, 3.581, 10.419], [3.814, 0.082, 8.488], [1.738, 9.137, 7.564], [0.073, 5.112, 9.844], [9.942, 0.172, 12.931], [5.284, 6.129, 10.98], [4.709, 0.334, 12.691], [5.735, 9.774, 11.99], [0.465, 4.179, 5.899], [3.65, 2.209, 5.622], [5.774, 8.259, 12.648], [7.651, 9.94, 25.478], [2.403, 2.929, 25.495], [7.624, 8.021, 21.345], [2.403, 9.934, 25.483], [4.846, 6.426, 25.544], [2.383, 8.347, 21.43], [6.275, 2.929, 24.003], [10.09, 2.933, 25.541], [7.65, 2.936, 25.471], [1.03, 9.934, 24.011], [10.092, 6.436, 25.535], [7.968, 6.512, 18.207], [3.36, 0.437, 19.546], [1.61, 7.76, 19.562], [5.709, 2.912, 18.092], [5.112, 3.368, 19.965], [7.89, 4.628, 21.41], [2.402, 6.436, 25.493], [4.846, 2.924, 25.539], [1.032, 2.936, 24.02], [3.371, 6.591, 19.001], [1.038, 2.996, 21.682], [10.415, 4.684, 23.726], [2.075, 1.327, 18.166], [2.439, 8.182, 23.531], [6.037, 1.303, 20.005], [6.654, 9.906, 21.806], [3.381, 3.138, 18.495], [7.687, 8.184, 23.526], [10.235, 7.182, 18.968], [10.414, 8.185, 23.72], [4.131, 8.731, 15.473], [2.442, 4.686, 23.538], [8.945, 8.184, 25.108], [3.695, 1.177, 25.116], [7.476, 1.302, 21.428], [9.278, 7.202, 20.779], [7.689, 4.692, 23.522], [7.134, 1.334, 17.667], [4.846, 9.926, 25.542], [4.126, 5.189, 20.303], [10.092, 9.934, 25.534], [8.942, 1.184, 25.105], [7.686, 1.185, 23.52], [9.019, 0.74, 20.363], [6.389, 3.138, 21.809], [10.414, 1.187, 23.721], [5.159, 1.177, 23.72], [1.75, 5.117, 19.399], [6.753, 6.358, 21.898], [5.164, 4.68, 23.728], [3.694, 8.176, 25.117], [2.886, 5.744, 17.156], [6.703, 8.031, 17.578], [8.942, 4.684, 25.108], [2.343, 4.557, 21.281], [6.276, 9.93, 24.009], [1.236, 9.909, 21.912], [9.357, 8.869, 18.455], [8.827, 0.778, 16.818], [2.439, 1.189, 23.532], [5.162, 8.178, 23.726], [4.021, 8.036, 20.278], [7.652, 6.435, 25.487], [0.545, 2.859, 18.39], [1.033, 6.435, 24.016], [6.281, 6.43, 24.014], [3.698, 4.677, 25.122], [2.523, 1.04, 21.369], [6.251, 10.046, 17.961], [1.694, 6.42, 21.901], [1.023, 1.138, 19.951], [6.201, 2.007, 15.995], [7.163, 10.382, 12.49], [6.598, 3.903, 14.916], [8.438, 2.625, 18.806], [6.861, 4.58, 19.681], [8.88, 2.806, 21.735], [0.564, 6.701, 15.424], [3.598, 2.818, 21.276], [9.454, 4.489, 20.103], [10.443, 8.813, 14.732], [6.575, 8.326, 19.717], [4.79, 4.311, 15.704], [7.487, 5.193, 13.627], [3.847, 0.828, 17.113], [9.823, 9.622, 16.674], [6.282, 6.796, 15.726], [4.129, 6.714, 15.553], [0.869, 4.867, 15.776], [7.674, 7.477, 14.428], [8.383, 4.638, 18.247], [10.176, 5.315, 17.881], [1.88, 10.388, 13.88], [7.874, 4.076, 16.556], [0.557, 7.63, 17.024], [7.966, 8.74, 16.023], [5.116, 9.849, 20.085], [2.278, 2.811, 16.48], [4.796, 7.294, 17.738], [3.952, 1.653, 14.764], [3.858, 10.022, 21.77], [9.244, 6.474, 15.016], [3.068, 10.342, 15.45], [1.521, 4.32, 17.488], [8.7, 0.59, 11.588], [1.365, -0.035, 16.828], [9.997, 2.395, 20.131], [4.353, 2.659, 16.679], [8.442, 7.242, 12.536], [2.225, 7.034, 14.676]]}, "run_times": ["melt and quench of 2 cells with the learned potential PET-MAD, 64 runs (183 atoms): 2,191 to 5,471 s each on 4 vCPUs (AMD EPYC, Intel Xeon).", "r²SCAN relaxation, 128 runs (183 atoms): 156 to 1,100 s each on 16 vCPUs (AMD EPYC, Intel Xeon).", "HSE06 single point, 4 runs (183 atoms): 549 to 808 s each on 16 vCPUs (AMD EPYC)."]}